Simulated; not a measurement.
{"formula": "Cs4PbBr6", "space_group": "R-3c", "property": "the electronic and static permittivities, Born charges and optical vibrations at Γ", "method": {"name": "the dielectric response, starting from the crystal as relaxed in RPBE", "program": "our DFT code", "run_in": "RPBE", "as_run": ["Our DFT code calculated the response to a field and the vibrations at Γ by perturbation theory in RPBE, for the relaxed crystal."], "by_quantity": ["birefringence: RPBE, of the electrons alone, at long wavelengths; in size", "refractive index: RPBE, of the electrons alone, at long wavelengths"], "in_general": "Perturbation theory gives the electronic permittivity and, except in most magnets, the Born charges. Where it can't take the ground state's functional, another stands in. Harmonic vibrations give the ions' part. Against measurements, r²SCAN's electronic permittivity was typically 5% off (HSE06's 2%), at worst 31% high or 66% low, and the top frequency 3%. Across 120 crystals, r²SCAN's static permittivity was typically 4% off below 20, and 21% above. Our DFT code gives the electrons' response and force constants. A repeat uses VASP. Our own scripts take slopes where runs give only forces or Berry phases, impose symmetry and sum rules, find the modes, and apply Gonze and Lee's formulas."}, "notes": ["Our DFT code calculated the response to a field and the vibrations at Γ by perturbation theory in RPBE, for the relaxed crystal."], "caution": "Some of these results are doubtful; see the notes after them.", "structure": {"cell": {"a": 14.66, "c": 18.075}, "sites": [["Cs", "6a", 0, 0, 0.25], ["Cs", "18e", 0.3756, 0, 0.25], ["Pb", "6b", 0, 0, 0], ["Br", "36f", 0.0306, 0.187, 0.3999]], "relaxed_in": "RPBE", "starting_structure": "a measured one from the Crystallography Open Database"}, "values": {"electronic_permittivity": 2.71, "static_permittivity": 12.6, "refractive_index": 1.647, "birefringence": 0.014, "lowest_optical_vibration_at_Γ_in_cm⁻¹": 17, "highest_vibration_at_Γ_without_the_longitudinal_shift_in_cm⁻¹": 108, "highest_vibration_at_Γ_with_the_longitudinal_shift_in_cm⁻¹": 110}, "notes_on_the_results": {"notes": ["Electronic permittivity ε∞, with the ions held: 2.70 in the plane of a and b and 2.74 along c, with a mean of 2.71. Well below the gap and above the vibrations, the mean gives a refractive index of 1.647, and the birefringence is 0.014, with the higher index for a field along c.", "Born charges in e, as means over directions: Cs1 +1.22 (principal values +0.92, +0.92 and +1.81), Cs2 +1.31 (principal values +1.08, +1.25 and +1.61), Pb +2.84, Br −1.33 (principal values −2.02, −1.03 and −0.95).", "Static permittivity, with the ions free and the cell held: 13.3 in the plane of a and b and 11.3 along c, with a mean of 12.6. Of the 9.91 that the ions add to the mean, 3.25 comes from the vibration at 39 cm⁻¹ (kinetic energy 63% Cs and 36% Br), 1.59 from that at 24 cm⁻¹ (80% Cs and 11% Br) and 1.07 from that at 74 cm⁻¹ (56% Pb and 35% Br). The polar vibrations' mean frequency, weighted by what each adds and taken over inverse squares, is 36 cm⁻¹.", "Optical vibrations at Γ, without the longitudinal shift, run from 17 to 108 cm⁻¹, and number 63. The lowest one's kinetic energy is 64% Cs and 36% Br, and the highest one's 100% Br. With the field that a long polar wave brings, the highest frequency in any direction is 110 cm⁻¹, and that vibration's kinetic energy is 58% Br, 28% Pb and 14% Cs.", "The lowest frequency is too near zero to tell whether the crystal would distort, since for such a vibration a real one under 20 cm⁻¹ can't be told from an imaginary one."], "on_the_method": {"caveats": ["The lowest frequency is too near zero to tell whether the crystal would distort, since for such a vibration a real one under 20 cm⁻¹ can't be told from an imaginary one."]}}, "run_times": {"this_calculation": ["Our DFT code, RPBE DFPT Γ-point phonons, permittivity and Born charges with their ground state (22 atoms, 3×3×3 k-mesh, 3×3×3 k-mesh for the density and further k-points of its own for the field's response): 73 s on 16 vCPUs (AMD EPYC)."]}}